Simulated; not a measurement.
{"formula": "Hf4Ti2C3S3", "space_group": "C2/c", "property": "plasma frequency and Fermi velocity", "method": {"name": "r²SCAN", "program": "The DFT code and BoltzTraP2 26.3.1", "known_error": "In our tests on 28 metals, its plasma frequencies missed the measured ones by 13% in the median and were mostly too high, most of all in the magnets Fe and FeSn, at 1.7 and 2.6 times the measured."}, "notes": ["BoltzTraP2 interpolated the bands from 3944 irreducible k-points. The sums over the Fermi surface are at 300 K, without spin–orbit coupling. The plasma frequency is Drude's, unscreened. All electrons are taken to have one mean free path λ, which isn't calculated. Correlations that make electrons heavier are left out."], "values": {"plasma_frequency_eV": 2.78, "rms_fermi_velocity_1e5_m_per_s": 4.75, "resistivity_times_mean_free_path_1e-16_ohm_m2": 32.3, "lowest_plasma_frequency_eV": 1.89, "highest_plasma_frequency_eV": 3.13, "resistivity_times_mean_free_path_along_best_axis_1e-16_ohm_m2": 25.8, "resistivity_times_mean_free_path_along_worst_axis_1e-16_ohm_m2": 63.2}, "structure": {"cell": {"a": 9.984, "b": 5.765, "c": 12.249, "beta": 105.75}, "sites": [["Hf", "8f", 0.117, 0.0839, 0.1014], ["Hf", "8f", 0.2166, 0.0826, 0.3987], ["Ti", "8f", 0.0512, 0.4173, 0.9057], ["C", "4c", 0.25, 0.25, 0], ["C", "8f", 0.082, 0.254, 0.5], ["S", "4e", 0, 0.9045, 0.25], ["S", "8f", 0.1605, 0.4225, 0.2497]], "relaxed_in": "r²SCAN", "starting_structure": "a calculated one from the Open Quantum Materials Database"}, "ground_state": {"method": "r²SCAN", "program": "dft", "energy_above_hull_meV_per_atom": 14, "magnetic_order": "none"}, "notes_on_the_results": {"notes": ["The plasma frequency is 3.13 eV along a, 3.13 along b and 1.89 normal to the ab plane, with a root mean square of 2.78. On their own k-mesh, these sums have 0.19 states per eV and atom at the Fermi level.", "The resistivity times λ is 25.8 × 10⁻¹⁶ Ω m² along a, 26.1 along b and 63.2 normal to the ab plane, with a harmonic mean of 32.3."]}, "run_times": {"this_property": ["r²SCAN single point with band energies, 13 runs (24 atoms, 144 k-points): from 27 s (bands at 72 k-points) to 4.5 min (bands at 696 k-points) on 16 vCPUs, summing to 26 min.", "BoltzTraP2, band interpolation and Boltzmann transport, 4 runs (24 atoms): from 5 s (11 bands, 199 irreducible k-points) to 17 s (11 bands, 1,392 irreducible k-points) on 4 vCPUs (AMD EPYC), summing to 34 s.", "BoltzTraP2, band interpolation and Boltzmann transport (24 atoms, 11 bands, 3,944 irreducible k-points): 35 s on 32 vCPUs (AMD EPYC).", "Together these used 7.2 vCPU-hours."]}}